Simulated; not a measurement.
{"title": "NH₂N(CH₃)₂(g) → NH₂* + N(CH₃)₂*, at two bonded surface atoms (bare Ga and bare N) on GaN(10-10)", "sort": "dissociative adsorption", "process": "epitaxy on GaN from the vapour, or its doping, pretreatment or contamination", "equation": "NH₂N(CH₃)₂(g) → NH₂* + N(CH₃)₂*", "surface": "GaN(10-10): the unreconstructed m-plane. It is clean. The site is two bonded surface atoms (Ga and N), which are bare. In the equation, * marks a group on the surface.", "molecules": ["1,1-dimethylhydrazine"], "series": [{"series": "dissociative adsorption, as the reaction changes (crystal: GaN; face: (10-10); cover of the other sites: none; at two bonded surface atoms (bare Ga and bare N))", "what_changes": "the reaction", "here": "NH₂N(CH₃)₂(g) → NH₂* + N(CH₃)₂*"}, {"series": "dissociative adsorption, as the face changes (reaction: NH₂N(CH₃)₂(g) → NH₂* + N(CH₃)₂*; crystal: GaN; cover of the other sites: none)", "what_changes": "the face", "here": "(10-10), at two bonded surface atoms (bare Ga and bare N)"}, {"series": "dissociative adsorption, as the crystal changes (reaction: NH₂N(CH₃)₂(g) → NH₂* + N(CH₃)₂*; face: (10-10); cover of the other sites: none; site: two bonded surface atoms)", "what_changes": "the crystal", "here": "GaN, at two bonded surface atoms (bare Ga and bare N)"}, {"series": "dissociative adsorption, as the site changes (reaction: NH₂N(CH₃)₂(g) → NH₂* + N(CH₃)₂*; crystal: GaN; face: (10-10); cover of the other sites: none)", "what_changes": "the site", "here": "at two bonded surface atoms (bare Ga and bare N)"}], "method": {"slab": "The slab has 6 atomic layers, and was built at the bulk's r²SCAN+rVV10 lattice constants. Its lowest two layers are held, as is the underside's ending of H. The top's reconstruction and cover were chosen, and weren't tested against others. For this record DFT relaxed all but the 48 held atoms of the slab's 112 (Ga₄₈N₄₈H₁₆), in a periodic cell of 12.71 by 10.35 Å at 90° (1.32 nm²) that is 25 Å high.", "dft": "Plane-wave PAW DFT in our DFT code, with a cutoff of 510 eV (around which the plane waves fade out), a 2×2 mesh of k-points shifted from Γ by 0.5 and 0.5 of a step, Gaussian smearing of 0.02 eV and a dipole correction. Each gas is one molecule in a box, at the same cutoff. Structures were converged on r²SCAN+rVV10's own forces, to 0.03 eV/Å unless a doubt says otherwise, by our optimiser, in which a learned potential only chooses the next point. Each energy is then a single point with a search for lower electronic states, magnetic ones included. The values in HSE06-D3(BJ), rev-vdW-DF2 and RPBE are such single points on r²SCAN+rVV10's structures, and not those methods' own minima or saddles. RPBE has no dispersion term, so can put a state that dispersion binds, as it does a large adsorbed molecule, far too high.", "search": "Paths were searched with the potential PET-MAD (PET-MAD-S 1.6, learned from r²SCAN without spin), with D3(BJ) added. From 2 choices of reacting atoms it relaxed 104 poses with the bonds half made, tried to climb from 16 of them to saddles, and drove the bonds from 10 other starts, and found 18 paths, repeats included. The choices were of these sorts: NH₂ goes to the Ga atom and N(CH₃)₂ to the N atom; NH₂ goes to the N atom and N(CH₃)₂ to the Ga atom. 5 of the lowest paths were then tried in DFT. The record gives one that runs downhill from the gas if there is one, and otherwise the lowest, preferring those without side reactions. Each saddle has a negative curvature in DFT, and was followed down on both sides. A lower path, or another reaction altogether, may exist. Any barrier between the gas and the path's start wasn't searched for in DFT.", "zero_point_terms": "They are harmonic, from the vibrations of 18 atoms at and around the reacting bonds, with all the others held. Each is for r²SCAN+rVV10's own states, and needn't suit a method whose value is between others.", "warnings": "The optimiser's points go through the program's interface for dynamics, which can warn of a trajectory's energy whenever the search jumps to an unrelated structure. A real change of electronic state at a given structure shows against its single point, and is then listed as a doubt."}, "known_errors": ["This sort of step missed our check against measurements. Against 3 measured activation energies of hydrides' and HCl's sticking on Si(001) and Ge(001), with zero-point terms added and the lowest of our mechanisms for each, r²SCAN+rVV10 was off by 0.33 eV on average (98% of their mean size), and too low in each. On the same structures the error was 0.26 eV (77%) in HSE06-D3(BJ), 0.21 eV (62%) in rev-vdW-DF2, 0.19 eV (57%) in RPBE. An apparent activation energy of sticking is only a rough measure of the saddle's energy from the gas.", "In 94 random steps of this kind, a second search with two to four times the tries found a path more than 0.1 eV lower, or one with no barrier, in 6, where barriers averaged 1.0 eV. Six slower ones hadn't ended, and neither search can find a mechanism that wasn't among its routes.", "On our structures, mostly of non-metals, VASP's single points repeated 133 of r²SCAN+rVV10's barriers to 0.008 eV on average (1% of their mean size), and 159 reaction energies to 0.012 eV (1%). A finer k-mesh moved such values by under 0.01 eV on average (under 1%), and by 0.17 eV at most.", "Energies are electronic ones, extrapolated to no smearing, with no zero-point, thermal or entropy terms and no spin–orbit coupling. They hold for this slab and coverage, and the slab's size wasn't varied for this case."], "doubts": ["Some of these results are doubtful; see the notes after them."], "reacting_bonds": {"site_and_mechanism": "NH₂ goes to the N atom and N(CH₃)₂ to the Ga atom", "bonds_to_form": ["N113–N6", "N114–Ga2"], "bonds_to_break": ["N113–N114"]}, "outcome": "One saddle was found on the path.", "values": [{"quantity": "barrier", "definition": "The energy of the saddle less that of the adsorbed complex. The path itself starts 0.41 eV above the latter, and no barrier between those two was calculated.", "eV": null, "withheld_because": ["The single point of the saddle, whose energy is the one used, lies 0.26 eV below the run that made its structure, so the two are probably in different electronic states."]}, {"quantity": "saddle's energy from the gas", "definition": "The energy of the saddle less that of the reactants apart. It's negative where the saddle lies below the gas's level.", "eV": null, "withheld_because": ["The single point of the saddle, whose energy is the one used, lies 0.26 eV below the run that made its structure, so the two are probably in different electronic states."]}, {"quantity": "reverse barrier", "definition": "The energy of the saddle less that of the path's end.", "eV": null, "withheld_because": ["The single point of the saddle, whose energy is the one used, lies 0.26 eV below the run that made its structure, so the two are probably in different electronic states."]}, {"quantity": "adsorption energy", "definition": "The energy of the adsorbed complex less that of the reactants apart. It's negative where the gas binds, before it reacts. Only places near the reacting sites were searched.", "eV": {"r²SCAN+rVV10": -2.32, "HSE06-D3(BJ)": -2.29, "rev-vdW-DF2": -2.1, "RPBE": -1.05}, "agreement": "The slab's 3 methods with dispersion agree on the sign, and span 0.22 eV, or 9% of r²SCAN+rVV10's value. RPBE, without dispersion, has the same sign as r²SCAN+rVV10.", "zero_point_term_to_add_eV": {"r²SCAN+rVV10": 0.11}}, {"quantity": "reaction energy", "definition": "The energy of the path's end less that of the reactants apart. It's negative where the step releases energy. The product is the minimum in which this path ends, and may not be the lowest.", "eV": {"r²SCAN+rVV10": -2.19, "HSE06-D3(BJ)": -2.21, "rev-vdW-DF2": -2.0, "RPBE": -1.09}, "agreement": "The slab's 3 methods with dispersion agree on the sign, and span 0.21 eV, or 10% of r²SCAN+rVV10's value. RPBE, without dispersion, has the same sign as r²SCAN+rVV10.", "zero_point_term_to_add_eV": {"r²SCAN+rVV10": 0.02}}], "notes": ["No rate is given, since the barrier or the vibrations that were calculated don't support one."], "states": {"about": "All of these are r²SCAN+rVV10's, unless a key names another method. An atom's number is its place in the cell, and a bonded neighbour is any atom within about 1.3 times the sum of the covalent radii, which at a saddle can be a mere contact. Energies count from the surface before the step, with any arriving gas far away. An imaginary wavenumber is from DFT's curvature along a direction that the optimiser's model gave, so its size is a lower limit. Atoms' moments are Hirshfeld's. A slab's gap and edges are those of the whole thin slab at its k-points, surface states and underside included, so they aren't the material's own. Those points omit Γ, so they can overstate even the slab's gap, and serve only to compare states. Where a molecule has no bound empty level, its LUMO is a state of its box. The dipole is the whole cell's, and is positive where its positive end is on top.", "in_order": [{"state": "the surface before the step", "is": "a minimum", "bonded_neighbours_Å": {"Ga2": "N6 1.81, N22 1.90, N23 1.90", "N6": "Ga2 1.81, Ga26 1.88, Ga27 1.88"}, "bader_charges_e": {"Ga2": 1.55, "N6": -1.59}, "gap_eV": {"r²SCAN+rVV10": 2.66, "HSE06-D3(BJ)": 3.49}, "band_edges_from_the_vacuum_eV": {"r²SCAN+rVV10": {"highest_filled": -5.93, "lowest_empty": -3.26}, "HSE06-D3(BJ)": {"highest_filled": -6.32, "lowest_empty": -2.84}}, "dipole_e_Å": 0.14}, {"state": "the arriving gas", "is": "a molecule of C₂H₈N₂", "lengths_Å": {"N113–N114": 1.43}, "bonded_neighbours_Å": {"N113": "H123 1.01, H124 1.03, N114 1.43", "N114": "N113 1.43, C115 1.45, C119 1.45"}, "bader_charges_e": {"N113": -0.68, "N114": -0.69}, "homo_lumo_gap_eV": {"r²SCAN+rVV10": 5.11, "HSE06-D3(BJ)": 5.56}}, {"state": "the adsorbed complex", "is": "a minimum off the path, the lowest that was found with the gas whole, which may lie at another site", "energy_eV": -2.32, "lengths_Å": {"N113–N114": 1.46, "N113–Ga2": 2.13, "N114–Ga1": 2.33}, "bonded_neighbours_Å": {"Ga1": "N5 1.84, N22 1.91, N21 1.95, N114 2.33", "Ga2": "N6 1.84, N22 1.93, N23 1.93, N113 2.13", "N113": "H123 1.02, H124 1.04, N114 1.46, Ga2 2.13", "N114": "N113 1.46, C115 1.47, C119 1.47, Ga1 2.33"}, "bader_charges_e": {"Ga1": 1.61, "Ga2": 1.64, "N113": -0.81, "N114": -0.76, "sum over the atoms from the gas": 0.15}, "gap_eV": {"r²SCAN+rVV10": 2.53, "HSE06-D3(BJ)": 3.36}, "dipole_e_Å": 1.02, "other_bonds_since_the_reactants": "Ga1–N114 and Ga2–N113 formed"}, {"state": "the path's start", "is": "a minimum", "energy_eV": -1.91, "lengths_Å": {"N113–N6": 2.91, "N114–Ga2": 2.09, "N113–N114": 1.47}}, {"state": "the saddle", "is": "a saddle", "lengths_Å": {"N113–N6": 2.45, "N114–Ga2": 1.9, "N113–N114": 2.38}, "angles_deg": {"N114–N113–N6": 77, "N113–N114–Ga2": 89}, "imaginary_wavenumber_per_cm": 358, "bonded_neighbours_Å": {"Ga2": "N6 1.88, N114 1.90, N22 1.94, N23 1.95", "N6": "Ga2 1.88, Ga26 1.89, Ga27 1.89", "N113": "H123 1.02, H124 1.03", "N114": "C119 1.42, C115 1.43, Ga2 1.90"}, "bader_charges_e": {"Ga2": 1.72, "N6": -1.52, "N113": -0.79, "N114": -1.01, "sum over the atoms from the gas": -0.12}, "moments_muB": {"cell": 0.0, "N114": 0.54, "N113": -0.45, "N6": -0.2}, "gap_eV": {"r²SCAN+rVV10": 1.05, "HSE06-D3(BJ)": 1.83}, "dipole_e_Å": 0.51}, {"state": "the path's end", "is": "a minimum", "energy_eV": -2.19, "lengths_Å": {"N113–N6": 1.48, "N114–Ga2": 1.86, "N113–N114": 3.35}, "bonded_neighbours_Å": {"Ga2": "N114 1.86, N22 1.96, N23 1.98, N6 2.04", "N6": "N113 1.48, Ga27 1.95, Ga26 1.95, Ga2 2.04", "N113": "H124 1.02, H123 1.02, N6 1.48", "N114": "C115 1.45, C119 1.45, Ga2 1.86"}, "bader_charges_e": {"Ga2": 1.68, "N6": -1.09, "N113": -0.78, "N114": -1.23, "sum over the atoms from the gas": -0.58}, "gap_eV": {"r²SCAN+rVV10": 1.97, "HSE06-D3(BJ)": 2.96}, "dipole_e_Å": 0.38}]}, "structures": {"about": "Positions in Å of the reacting groups and the atoms that hold them, with the vacuum along +z. The slab is periodic in its plane, so two bonded atoms may be printed a cell apart. The minima and saddles are r²SCAN+rVV10's.", "the path's start": "Ga2 4.75 2.67 13.85; N6 4.77 4.53 13.89; N22 3.18 1.91 13.00; N23 6.33 1.91 13.01; Ga26 3.20 5.12 13.07; Ga27 6.34 5.12 13.07; N113 4.11 3.50 16.54; N114 4.63 2.29 15.91; C115 6.00 2.11 16.43; H116 6.43 1.20 15.99; H117 6.59 2.98 16.15; H118 5.97 2.03 17.52; C119 3.79 1.16 16.34; H120 4.21 0.24 15.94; H121 3.74 1.15 17.43; H122 2.78 1.27 15.93; H123 4.42 4.25 15.89; H124 3.10 3.47 16.38", "the saddle": "Ga2 4.76 2.60 13.88; N6 4.76 4.48 13.83; N22 3.18 1.91 12.98; N23 6.35 1.92 12.99; Ga26 3.17 5.12 13.04; Ga27 6.36 5.13 13.07; N113 4.17 4.41 16.21; N114 4.74 2.15 15.73; C115 5.95 2.20 16.49; H116 6.40 1.20 16.57; H117 6.67 2.88 16.02; H118 5.75 2.58 17.50; C119 3.64 1.59 16.44; H120 3.91 0.65 16.94; H121 3.32 2.31 17.22; H122 2.79 1.38 15.78; H123 4.55 5.31 15.91; H124 3.22 4.45 15.82", "the path's end": "Ga2 4.75 2.63 14.04; N6 4.77 4.66 13.84; N22 3.22 1.93 13.03; N23 6.30 1.94 13.03; Ga26 3.10 5.15 12.95; Ga27 6.43 5.15 12.94; N113 4.78 5.57 15.00; N114 4.73 2.33 15.88; C115 6.04 2.14 16.48; H116 6.47 1.14 16.29; H117 6.74 2.90 16.12; H118 5.98 2.26 17.57; C119 3.76 1.41 16.43; H120 4.04 0.35 16.30; H121 3.62 1.60 17.50; H122 2.78 1.53 15.95; H123 3.99 5.32 15.60; H124 5.61 5.37 15.55"}, "notes_on_the_results": {"doubts": ["The path's start lies 0.41 eV above the adsorbed complex. No path up to it was converged, so a higher saddle may lie there. Or a much easier way may start from that complex."]}, "run_times": ["relaxations with the learned potential PET-MAD and D3(BJ) (112 atoms): 22 s on 8 vCPUs (Intel Xeon).", "search for the step's paths with the learned potential PET-MAD and D3(BJ) (124 atoms): 3,117 s on 16 vCPUs (AMD EPYC).", "r²SCAN+rVV10 relaxation in our DFT code, with the learned potential PET-MAD choosing the steps, 4 runs (112 to 124 atoms): 55 to 106 s each on 16 vCPUs (AMD EPYC, Intel Xeon).", "r²SCAN+rVV10 single point in our DFT code, with a search for lower electronic states, 7 runs (112 to 124 atoms): 89 to 574 s each on 16 vCPUs (AMD EPYC, Intel Xeon, Intel Xeon 6975P-C).", "r²SCAN+rVV10 relaxation of a molecule in our DFT code, with the learned potential PET-MAD choosing the steps (12 atoms): 45 s on 8 vCPUs (AMD EPYC).", "r²SCAN+rVV10 single point of a molecule in our DFT code, with a search for lower electronic states (12 atoms): 26 s on 8 vCPUs (AMD EPYC).", "r²SCAN+rVV10 search for saddles and their ends in our DFT code, with the learned potential PET-MAD choosing the steps, 2 runs (124 atoms): 2,428 to 34,918 s each on 16 vCPUs (AMD EPYC).", "rev-vdW-DF2 single point of a molecule in our DFT code, with a search for lower electronic states (12 atoms): 26 s on 8 vCPUs (Intel Xeon).", "RPBE single point of a molecule in our DFT code, with a search for lower electronic states (12 atoms): 37 s on 8 vCPUs (Intel Xeon).", "HSE06-D3(BJ) single point of a molecule in our DFT code, with a search for lower electronic states (12 atoms): 33 s on 8 vCPUs (Intel Xeon).", "rev-vdW-DF2 single point in our DFT code, with a search for lower electronic states (112 atoms): 70 s on 16 vCPUs (AMD EPYC).", "RPBE single point in our DFT code, with a search for lower electronic states (112 atoms): 53 s on 16 vCPUs (AMD EPYC).", "HSE06-D3(BJ) single point in our DFT code, with a search for lower electronic states (112 atoms): 26 s on one H200.", "rev-vdW-DF2 single points on 3 structures in our DFT code, with a search for lower electronic states (124 atoms): 1,164 s on 16 vCPUs (Intel Xeon).", "RPBE single points on 3 structures in our DFT code, with a search for lower electronic states (124 atoms): 1,365 s on 16 vCPUs (Intel Xeon).", "HSE06-D3(BJ) single points on 3 structures in our DFT code, with a search for lower electronic states (124 atoms): 83 s on one H100.", "r²SCAN+rVV10 force constants by finite differences in our DFT code, 4 runs (112 to 124 atoms): 382 to 2,982 s each on 16 vCPUs (AMD EPYC, Intel Xeon).", "r²SCAN+rVV10 force constants by finite differences in our DFT code (12 atoms): 268 s on 8 vCPUs (Intel Xeon)."]}